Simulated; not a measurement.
{"step": "MoH(EtCp)2* → Mo(EtCp)2* + H*", "abbreviations": {"EtCp": "ethylcyclopentadienyl, C7H9"}, "face": "Mo(110)", "about": "Part of a network of reactions for the thermal atomic layer deposition of Mo on itself. The slab was cut from the crystal at rev-vdW-DF2's lattice (a = 3.149 Å), and is 6.7 Å thick, with its lowest 50% of atoms held. In rev-vdW-DF2's tests of this slab with Cl, CO and an adatom, a finer k-mesh than the energies' moved an energy of adsorption by up to 0.03 eV (1.5%), a wider cell (where the site was the same) by 0.02 eV (0.8%), and more held layers by 0.02 eV (0.9%), where the percentages are of those energies' mean size. ", "method": "Plane-wave PAW DFT in our DFT code. rev-vdW-DF2 made the structures and vibrations, from starts that learned potentials proposed, and r²SCAN+rVV10, optB88-vdW and RPBE are single points on those structures. optB88-vdW is close kin to rev-vdW-DF2, so their agreement shows little, and RPBE has no dispersion, so it binds large fragments too weakly. A star marks what is adsorbed. Each fragment is alone in its cell on a clean face, where a film that grows is crowded and rough. Energies are electronic, with no zero-point energy unless they say so. The slab is Mo100, with its lowest 50 atoms held, in a cell of 1.75 nm² by 25 Å, with a dipole correction. Its k-mesh is 2×2 shifted for structures and 3×3 for energies, which are extrapolated from a Gaussian smearing of 0.2 eV. Each energy had a search for lower electronic states. rev-vdW-DF2's also tested for a magnet, and the other methods have spin only where it found one. Wavenumbers are with the slab held still, so by the reduced mass the stretch of a bond to one of its atoms is too low, by up to about half where that atom is much the lighter. Reactants and products are each at their lowest found, and apart, from runs that aren't among those timed here. Atoms count as bonded within 1.22 times the sum of their covalent radii plus 0.1 Å, and hollows of different stacking aren't told apart.", "search": "The learned potential PET-MAD began 18 scans and 40 guesses with the bonds half made, and refined the lowest, which it also tried at 24 other places. Another learned potential climbed from 32 copies of the lowest tops. DFT tried 3 of the lowest paths, and a lower one may exist. Moves between sites and conformers are taken to be faster than the step. One calculator jumped between all these structures, which is the likely cause of any warning on its trajectory's energy.", "known_errors": ["Against 15 barriers of small molecules on Ru, Rh, Ir and NiAl, derived from measurements (three are those of functionals that match molecular beams, one of them RPBE), the mean absolute error was 0.41 eV (46% of the mean size) in rev-vdW-DF2, 0.50 (55%) in r²SCAN+rVV10, 0.35 (39%) in optB88-vdW and 0.16 (18%) in RPBE. On average rev-vdW-DF2 put the 7 from the gas 0.56 eV (77%) too low, the 5 splittings on the surface 0.29 eV (31%) too low and the 3 recombinations 0.28 eV (22%) too high. In rev-vdW-DF2, 29 differences between them of over 0.2 eV (0.87 on average) were 58% off, and 86% had the right sign. So rev-vdW-DF2 missed our pass mark (0.2 eV and 25%, with differences under 50% off and 85% right in sign). RPBE met it. Trends between faces are barely tested. No measured case had a halogen, a precursor or a large ligand, or was on Mo or a silicide.", "In all 26 whole reactions that were checked against tabulated enthalpies (of metal halides, carbonyls and RuO₄), all four methods put the way from the gaseous precursor to the film too far uphill, by a mean 1.6 to 1.9 eV a molecule (47% to 57% of the mean size). Their spread doesn't show this error, and how it's shared among the steps is unknown.", "A random 162 steps were searched again on PET-MAD alone, about three times as hard and from another seed. In rev-vdW-DF2 its top was over 0.1 eV lower (about 14% of a typical barrier) in 24, and that much higher in 11. Only 10 of the lower ones were converged saddles that lead to the products, and those were at most 0.5 eV lower.", "As a test of the program alone, VASP made r²SCAN+rVV10 single points on the same structures for 1099 steps of smaller fragments without spin. Its barriers differed from our DFT code's by a mean 0.004 eV (0.6% of their mean size), and by at most 0.03."], "outcome": "The top is a saddle that was converged on DFT's forces, with a negative curvature along its mode. DFT relaxations from its two sides gave the structures before and after it. Those could stop at 0.05 eV/Å, so either may be a shelf and no true minimum.", "top_above_the_reactants_eV": {"rev-vdW-DF2": 0.12, "r²SCAN+rVV10": 0.16, "optB88-vdW": 0.11, "RPBE": 0.04, "range": "0.12 eV, 112% of their mean size (0.05 eV without RPBE)"}, "reaction_energy_eV": {"rev-vdW-DF2": -0.23, "r²SCAN+rVV10": -0.26, "optB88-vdW": -0.21, "RPBE": -0.17, "range": "0.09 eV, 41% of their mean size (0.05 eV without RPBE)", "signs": "agree"}, "rates": {"about": "By transition-state theory, at kT/h over the highest in free energy of the top and the two sides, with no tunnelling, diffusion or count of equivalent paths. Where two fragments meet, a constant is per site, and is to be multiplied by both coverages. The adsorbate's atoms vibrate harmonically on a rigid slab, with imaginary modes and those under 50 cm⁻¹ raised to that, which understates the entropy of what is loosely bound.", "°C": [200, 300, 400], "forward": {"rev-vdW-DF2_zero_point_change_to_the_top_eV": -0.06, "rev-vdW-DF2_prefactor_over_the_top_at_300_°C_per_s": "1.2e+13", "log10_rate_constant_per_s": {"rev-vdW-DF2": [12.3, 12.5, 12.7], "r²SCAN+rVV10": [11.9, 12.1, 12.3], "optB88-vdW": [12.5, 12.6, 12.7], "RPBE": [13.0, 13.1, 13.1], "range": [1.1, 1.0, 0.8], "range_without_RPBE": [0.6, 0.5, 0.4]}}, "backward": {"rev-vdW-DF2_zero_point_change_to_the_top_eV": 0.0, "rev-vdW-DF2_prefactor_over_the_top_at_300_°C_per_s": "1.7e+13", "log10_rate_constant_per_s": {"rev-vdW-DF2": [9.4, 10.2, 10.7], "r²SCAN+rVV10": [8.7, 9.5, 10.1], "optB88-vdW": [9.8, 10.4, 10.9], "RPBE": [10.8, 11.2, 11.6], "range": [2.1, 1.7, 1.5], "range_without_RPBE": [1.1, 0.9, 0.8]}}}, "in_rev-vdW-DF2": {"apart": {"MoH(EtCp)2*": "Mo to 4 Mo; C to 1 Mo (×4); H to 1 Mo (×2); C to 2 Mo; C to 3 Mo", "Mo(EtCp)2*": "Mo to 4 Mo; C to 1 Mo (×4); H to 1 Mo (×2); C to 2 Mo; C to 3 Mo", "H*": "H to 3 Mo"}, "along_the_path": {"before": {"eV_against_the_top_on_the_structures_mesh": -0.1, "parting_Mo1–H34_Å": 1.87, "bonded": "Mo to 4 Mo; C to 2 Mo (×4); C to 1 Mo (×2); H to 1 Mo"}, "top": {"eV_against_the_top_on_the_structures_mesh": 0.0, "parting_Mo1–H34_Å": 2.5, "bonded": "Mo to 4 Mo; C to 2 Mo (×4); C to 1 Mo (×2); H to 2 Mo"}, "after": {"eV_against_the_top_on_the_structures_mesh": -0.26, "parting_Mo1–H34_Å": 3.38, "bonded": "Mo to 4 Mo; C to 1 Mo (×4); C to 2 Mo; C to 3 Mo; H to 3 Mo"}}, "at_the_top": {"bonds_to_the_slab_Å": {"Mo1–Mo(s)": [2.57, 2.64, 2.78, 3.07], "C9–Mo(s)": [2.33, 2.67], "C10–Mo(s)": [2.32, 2.67], "C12–Mo(s)": [2.17], "C14–Mo(s)": [2.32, 2.53], "C16–Mo(s)": [2.33, 2.59], "C26–Mo(s)": [2.57], "H34–Mo(s)": [1.87, 2.0]}, "own_bonds_Å": {"C2–C6": 1.53, "C6–C9": 1.52, "C9–C10": 1.49, "Mo1–C12": 2.44, "C10–C12": 1.49, "Mo1–H13": 2.17, "C12–C14": 1.49, "C9–C16": 1.5, "C14–C16": 1.5, "C18–C22": 1.52, "Mo1–C25": 2.37, "C22–C25": 1.5, "Mo1–C26": 2.3, "C25–C26": 1.45, "Mo1–C28": 2.33, "C26–C28": 1.44, "Mo1–C30": 2.35, "C28–C30": 1.42, "Mo1–C32": 2.36, "C25–C32": 1.43, "C30–C32": 1.43}, "bader_charge_e": -1.51, "bader_charges_e": {"Mo1": 0.62, "C2": 0.03, "C6": 0.06, "C9": -0.22, "C10": -0.25, "C12": -0.34, "C14": -0.26, "C16": -0.28, "C18": 0.02, "C22": 0.07, "C25": -0.1, "C26": -0.25, "C28": -0.12, "C30": -0.14, "C32": -0.14}, "work_function_eV": {"clean": 4.84, "with_it": 3.85}, "d_band_centre_of_the_bonded_atoms_when_clean_eV": -0.2, "largest_move_of_a_slab_atom_Å": 0.18, "wavenumbers_cm-1": "284i 56 59 61 73 86 95 105 123 129 147 162 174 193 200 212 227 258 290 303 319 328 336 352 416 446 508 555 562 569 619 625 699 728 750 764 765 768 789 800 805 844 853 858 869 882 912 920 928 942 963 967 974 1007 1012 1023 1033 1044 1048 1086 1137 1142 1158 1186 1200 1208 1215 1265 1273 1280 1290 1317 1350 1351 1351 1359 1365 1368 1409 1432 1439 1441 1445 1446 2662 2691 2741 2882 2901 2913 2921 2936 2987 3001 3003 3007 3008 3014 3025 3122 3129 3140", "structure_Å": "Mo1 0.00 0.00 2.06; C2 -5.03 2.10 4.55; H3 -5.90 2.08 5.22; H4 -4.41 1.22 4.77; H5 -4.45 3.00 4.79; C6 -5.48 2.11 3.08; H7 -6.14 2.97 2.89; H8 -6.08 1.21 2.86; C9 -4.30 2.15 2.12; C10 -3.38 0.98 2.07; H11 -3.69 0.04 2.55; C12 -1.97 1.43 2.27; H13 -1.47 1.09 3.22; C14 -2.01 2.91 2.06; H15 -1.24 3.52 2.54; C16 -3.43 3.37 2.07; H17 -3.68 4.22 2.71; C18 2.76 2.56 3.73; H19 1.99 2.96 3.05; H20 3.64 3.21 3.65; H21 2.39 2.63 4.76; C22 3.10 1.13 3.36; H23 3.89 0.74 4.04; H24 3.58 1.10 2.35; C25 1.96 0.16 3.37; C26 1.90 -1.12 2.70; H27 2.78 -1.59 2.17; C28 0.78 -1.86 3.23; H29 0.51 -2.88 2.96; C30 0.12 -1.03 4.16; H31 -0.78 -1.28 4.72; C32 0.84 0.21 4.25; H33 0.58 1.05 4.89; H34 -1.97 -1.41 1.44; Mo(s) -1.55 1.30 0.15; Mo(s) -0.71 -1.45 0.06; Mo(s) 1.17 1.28 0.07; Mo(s) 2.02 -1.29 0.14; Mo(s) -4.34 1.23 -0.02; Mo(s) -5.14 3.77 0.16; Mo(s) -2.50 3.84 -0.01; Mo(s) -3.40 -1.33 0.05"}}, "notes": ["Whatever has over nine atoms other than H is in a wider cell than the rest. Each energy is taken against its own cell's clean slab."], "doubts": ["Some of these results are doubtful; see the notes after them."], "notes_on_the_results": {"doubts": ["MoH(EtCp)2* has a ring that lies on the slab, and holds its Mo by only one carbon, so it's well on the way to splitting.", "Mo(EtCp)2* has a ring that lies on the slab, and holds its Mo by only one carbon, so it's well on the way to splitting."]}, "run_times": ["a search for a fragment's poses with the learned potential PET-MAD (134 atoms): 1,376 s on 16 vCPUs (Intel Xeon).", "a search for a step's saddles with the learned potential PET-MAD (134 atoms): 1,890 s on 16 vCPUs (Intel Xeon).", "rev-vdW-DF2 search for a saddle and its ends in our DFT code, with the learned potential PET-MAD choosing the steps (134 atoms): 4,151 s on 16 vCPUs (Intel Xeon).", "rev-vdW-DF2 relaxation of a slab in our DFT code (100 atoms): 112 s on 16 vCPUs (AMD EPYC).", "rev-vdW-DF2 single point on a slab in our DFT code, with a search for lower electronic states, 3 runs (100 to 134 atoms): 64 to 745 s each on 16 vCPUs (AMD EPYC).", "r²SCAN+rVV10 single point on a slab in our DFT code, with a search for lower electronic states, 2 runs (100 to 134 atoms): 253 to 269 s each on 16 vCPUs (AMD EPYC).", "optB88-vdW single point on a slab in our DFT code, with a search for lower electronic states, 2 runs (100 to 134 atoms): 78 to 246 s each on 16 vCPUs (AMD EPYC, Intel Xeon).", "RPBE single point on a slab in our DFT code, with a search for lower electronic states, 2 runs (100 to 134 atoms): 63 to 88 s each on 16 vCPUs (AMD EPYC).", "searches for saddles and their ends with a learned potential, and not DFT (134 atoms): 27 s on one shared H100.", "rev-vdW-DF2 force constants of an adsorbate by finite differences in our DFT code, 6 runs (134 atoms): 1,224 to 3,833 s each on 16 vCPUs (AMD EPYC, Intel Xeon)."]}